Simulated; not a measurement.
{"material": "amorphous Zr₆₄Lu₁₈La₁₃Hf₅ oxide", "family": "amorphous high-κ oxides", "design": {"base": "Zr", "second": "Lu", "second_percent": 18, "third": "Hf", "third_percent": 5, "fourth": "La", "fourth_percent": 13, "nitrogen": 0}, "nominal_atomic_percent": {"Hf": 1.76, "La": 4.57, "Lu": 6.33, "O": 64.85, "Zr": 22.5}, "method": "One cell of this glass, which learned potentials quenched from the melt and DFT then relaxed. One cell's values scatter about the glass's. Springs kept the hot anions from pairing. So fast a quench leaves more disorder than a real glass has, and the composition may really crystallise or unmix. VASP then calculated the cells in r²SCAN+rVV10 at one k-point, without spin. A cell counts as relaxed if no force is over 0.15 eV/Å. A learned potential proposes how the ions follow a strain or a field, and directions in which it slides are pinned. That can leave one cell's modulus a fifth too high. The moduli are Voigt's averages, an upper bound. Neighbours are counted within 1.32 times the cation's usual distance to its three nearest anions, and their means are over the cations. The mean bond length averages each kind of bond's median. The formation energy is from the elements' crystals and molecules, whose runs had their own cutoff and k-meshes, with no correction. The electrons' responses are plain r²SCAN's. The spectrum is of independent electrons on a finer mesh, with the empty bands raised by HSE06's shift. Tauc's line is fitted where α is 30,000 to 200,000 per cm, and no gap is given where it ends well below the cells' lowest transitions. The index is at 633 nm, from ε∞ in a finite field, with that spectrum's dispersion.", "check_against_measurements": {"summary": "Against measurements on dense films and bulk glasses of oxides and oxynitrides, this method's mean error, and its root-mean-square error in a change, were: density 1% low and 5% (45 cases); Young's modulus 18% low and 21% (29 cases); index 1% high and 3% (34 cases); dielectric constant κ 3% low and 37% (76 cases); Tauc gap 13% low and 23% (31 cases, and 1 with no value). Over amorphous materials of all sorts, they were 1% high and 2% for 50 bond lengths, and 1% high and 13% for 53 coordination numbers. No formation energy or thermal conductivity was compared.", "properties": {"density": {"bar": "met", "least_change_taken_as_resolved": "12%"}, "Young's modulus": {"bar": "missed, with an error in a change of 21% (23% among films), against a bar of 11% and 64% for predicting no change", "least_change_taken_as_resolved": "26%"}, "refractive index": {"bar": "missed, with an error in a change of 4.1% among films, against a bar of 3.5% and 19% for predicting no change", "least_change_taken_as_resolved": "7%"}, "dielectric constant κ": {"bar": "missed, with an error in a change of 37% (45% among films), against a bar of 15% and 90% for predicting no change", "least_change_taken_as_resolved": "57%"}, "Tauc gap": {"bar": "missed, with an error in a change of 23%, against a bar of 9% and 39% for predicting no change", "least_change_taken_as_resolved": "26%"}, "mean bond length": {"bar": "missed, with an error in a change of 2.7% among films, against a bar of 2% and 22% for predicting no change", "least_change_taken_as_resolved": "4%"}, "mean coordination number": {"bar": "missed, with an error in a change of 13% (15% among films), against a bar of 10% and 69% for predicting no change", "least_change_taken_as_resolved": "17%"}}}, "known_limit": "In the comparison with measurements, five of nine films with much La or Zr had a calculated κ of 1.6 to 1.8 times the measured one, though two of LaLuO₃ had a third too little. So a rise in κ that comes from adding either may not be real.", "atoms_in_the_cell": {"Hf": 2, "La": 4, "Lu": 6, "O": 63, "Zr": 22}, "density_g_per_cm3": 6.355, "youngs_modulus_gpa": 105.546, "mean_coordination": 6.294, "mean_bond_length_angstrom": 2.192, "formation_energy_ev_per_atom": -3.685, "static_dielectric_constant": 21.693, "refractive_index": 2.115, "tauc_gap_ev": 5.228, "bulk_modulus_gpa": 97.875, "shear_modulus_gpa": 39.972, "electronic_dielectric_constant": 4.328, "hse06_gap_between_levels_at_gamma_ev": 5.06, "failures": [], "structure_from_the_learned_potential": {"cubic_cell_side_angstrom": 10.91, "positions_angstrom": {"Hf": [[0.062, 2.682, 3.312], [6.026, 10.588, 4.748]], "La": [[9.507, 1.312, 5.809], [8.845, 5.879, 0.511], [1.541, 4.071, 6.127], [6.241, 6.198, 3.501]], "Lu": [[2.697, 4.669, 2.75], [2.856, 8.205, 4.625], [4.818, 2.737, 5.052], [10.104, 9.6, 10.225], [9.91, 10.364, 2.653], [9.148, 6.882, 8.0]], "O": [[5.121, 10.174, 2.788], [2.219, 8.012, 6.783], [7.24, 10.272, 9.121], [0.32, 3.068, 9.818], [6.462, 4.044, 4.547], [2.598, 6.481, 9.759], [9.235, 1.489, 3.328], [4.658, 8.579, 8.581], [0.729, 2.004, 5.006], [8.672, 1.586, 9.116], [5.318, 6.164, 6.126], [4.447, 9.451, 5.731], [2.901, 9.16, 10.715], [8.501, 3.789, 10.49], [4.986, 4.367, 9.791], [7.193, 8.688, 1.048], [1.058, 7.196, 3.949], [5.202, 7.29, 0.194], [10.673, 2.788, 7.379], [8.863, 10.8, 0.762], [7.904, 5.139, 8.108], [0.462, 8.573, 8.708], [1.907, 10.127, 5.203], [7.816, 4.815, 2.301], [8.696, 7.856, 9.938], [7.571, 10.746, 6.234], [10.637, 5.62, 6.305], [10.23, 5.439, 9.177], [2.311, 4.285, 8.376], [2.678, 1.873, 9.773], [0.214, 6.025, 0.824], [0.336, 0.615, 10.327], [2.116, 2.61, 2.563], [6.591, 8.488, 5.061], [7.77, 2.761, 7.039], [4.464, 7.593, 3.31], [7.084, 7.714, 7.974], [9.292, 3.691, 4.363], [3.695, 1.004, 4.479], [7.333, 1.848, 1.366], [4.732, 4.906, 1.995], [5.138, 1.306, 9.033], [2.807, 6.785, 1.509], [7.774, 10.089, 3.428], [3.102, 0.706, 1.059], [10.503, 2.845, 1.288], [10.162, 9.973, 4.797], [3.371, 4.236, 4.666], [2.371, 4.156, 0.463], [6.386, 1.538, 3.972], [10.89, 0.078, 7.411], [8.04, 6.128, 5.428], [0.674, 0.695, 2.376], [2.442, 9.227, 2.632], [9.681, 8.224, 6.499], [2.642, 1.986, 7.114], [5.286, 0.876, 6.415], [5.336, 10.098, 0.158], [0.654, 4.62, 3.657], [2.621, 10.487, 8.322], [10.775, 8.949, 1.199], [5.126, 3.589, 7.003], [9.267, 7.412, 3.414]], "Zr": [[0.479, 9.25, 6.573], [9.032, 1.902, 0.211], [6.854, 10.562, 1.61], [6.615, 8.57, 9.911], [5.543, 7.965, 6.807], [6.881, 0.919, 7.933], [9.161, 3.599, 8.567], [7.676, 2.95, 3.162], [0.964, 1.521, 8.497], [6.809, 4.738, 6.496], [4.192, 8.617, 1.544], [9.945, 5.688, 4.515], [2.551, 0.362, 2.99], [1.137, 5.027, 9.941], [2.546, 8.261, 8.865], [1.48, 2.131, 0.602], [4.022, 3.148, 8.612], [1.001, 7.518, 1.977], [3.746, 0.067, 10.105], [3.287, 0.178, 6.406], [8.575, 8.603, 4.861], [4.163, 5.567, 0.206]]}}, "structure_relaxed_by_dft": {"cubic_cell_side_angstrom": 10.916, "positions_angstrom": {"Hf": [[0.044, 2.713, 3.317], [6.023, 10.583, 4.736]], "La": [[9.501, 1.311, 5.822], [8.876, 5.894, 0.53], [1.563, 4.021, 6.132], [6.237, 6.189, 3.488]], "Lu": [[2.68, 4.676, 2.755], [2.885, 8.204, 4.63], [4.842, 2.738, 5.054], [10.087, 9.607, 10.231], [9.893, 10.374, 2.657], [9.225, 6.929, 8.028]], "O": [[5.109, 10.182, 2.805], [2.223, 8.034, 6.776], [7.218, 10.31, 9.163], [0.302, 3.061, 9.823], [6.493, 4.039, 4.539], [2.592, 6.481, 9.751], [9.236, 1.494, 3.37], [4.658, 8.556, 8.598], [0.723, 1.981, 4.99], [8.683, 1.59, 9.085], [5.352, 6.174, 6.158], [4.454, 9.451, 5.745], [2.886, 9.163, 10.702], [8.507, 3.792, 10.467], [4.966, 4.38, 9.802], [7.188, 8.726, 1.053], [1.049, 7.202, 4.015], [5.212, 7.304, 0.201], [10.692, 2.753, 7.383], [8.859, 10.821, 0.757], [7.956, 5.19, 8.069], [0.406, 8.534, 8.668], [1.915, 10.152, 5.187], [7.771, 4.82, 2.249], [8.689, 7.866, 9.979], [7.562, 10.734, 6.267], [10.607, 5.482, 6.402], [10.236, 5.46, 9.251], [2.308, 4.272, 8.395], [2.669, 1.869, 9.786], [0.24, 6.011, 0.881], [0.309, 0.624, 10.342], [2.107, 2.605, 2.58], [6.585, 8.491, 5.046], [7.795, 2.784, 7.029], [4.472, 7.602, 3.296], [7.158, 7.801, 7.954], [9.306, 3.747, 4.302], [3.694, 1.01, 4.491], [7.353, 1.853, 1.349], [4.723, 4.916, 1.99], [5.117, 1.299, 9.026], [2.793, 6.808, 1.511], [7.767, 10.086, 3.427], [3.077, 0.688, 1.072], [10.495, 2.85, 1.3], [10.139, 9.987, 4.82], [3.394, 4.243, 4.668], [2.368, 4.141, 0.477], [6.395, 1.522, 3.938], [10.874, 0.043, 7.431], [8.043, 6.158, 5.36], [0.651, 0.709, 2.37], [2.426, 9.228, 2.645], [9.823, 8.027, 6.322], [2.642, 1.982, 7.13], [5.287, 0.875, 6.407], [5.314, 10.114, 0.18], [0.677, 4.638, 3.722], [2.609, 10.491, 8.324], [10.791, 8.957, 1.19], [5.16, 3.585, 7.026], [9.305, 7.437, 3.357]], "Zr": [[0.475, 9.253, 6.518], [9.054, 1.913, 0.165], [6.837, 10.607, 1.613], [6.612, 8.585, 9.927], [5.577, 7.984, 6.83], [6.883, 0.935, 7.94], [9.195, 3.63, 8.548], [7.684, 2.959, 3.136], [0.956, 1.496, 8.507], [6.836, 4.739, 6.488], [4.179, 8.639, 1.541], [9.998, 5.742, 4.588], [2.517, 0.372, 3.022], [1.145, 5.018, 9.968], [2.517, 8.264, 8.859], [1.474, 2.113, 0.615], [4.024, 3.143, 8.623], [0.981, 7.53, 2.016], [3.733, 0.071, 10.118], [3.304, 0.183, 6.414], [8.567, 8.57, 4.831], [4.155, 5.589, 0.211]]}}, "run_times": ["melt and quench on the learned potential PET-MAD-S 1.6 (with VASP's single points, to correct its pressure), 6 runs (97 to 102 atoms): 3,877 to 8,002 s each on 4 vCPUs (AMD EPYC, Intel Xeon).", "r²SCAN+rVV10 relaxation in VASP, 6 runs (97 to 102 atoms): 1,067 to 8,868 s each on 16 vCPUs (AMD EPYC, Intel Xeon).", "r²SCAN response to a field in VASP, 4 runs (97 to 102 atoms): 2,878 to 5,577 s each on 16 vCPUs (AMD EPYC).", "r²SCAN+rVV10 force constants in VASP, 4 runs (97 to 102 atoms): 886 to 1,566 s each on 16 vCPUs (AMD EPYC, Intel Xeon).", "r²SCAN+rVV10 elastic constants in VASP, 6 runs (97 to 102 atoms): 1,548 to 3,014 s each on 16 vCPUs (AMD EPYC).", "HSE06 levels in VASP, 4 runs (97 to 102 atoms): 447 to 1,025 s each on 16 vCPUs (AMD EPYC, Intel Xeon).", "r²SCAN optical spectrum in VASP, 4 runs (97 to 102 atoms): 822 to 1,597 s each on 16 vCPUs (AMD EPYC, Intel Xeon)."]}